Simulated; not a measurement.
{"formula": "MgCdCl4", "space_group": "C2/m", "property": "relaxed structure and formation energy", "method": {"name": "r²SCAN+rVV10", "program": "dft", "known_error": "On layered crystals in our tests, it missed measured formation enthalpies by 0.08 eV per atom and volumes by 1.9% on average. Its competing phases and elements may have used any of our builds. Put on one zero, their energies agreed within 0.13 meV per atom in nine of ten, but about one magnetic run in fifty ended in another state."}, "notes": ["A learned potential took the relaxation's first steps, and DFT finished it. No distortion of lower symmetry was looked for, except any that an order of spins or orbitals brings, so the crystal may be unstable against one.", "The hull is built from a list of measured and predicted phases of these elements, in the same method. Most of those were relaxed by a learned potential and then loosely by DFT, which in a few left the potential's cell as it was.", "A label such as Cl1 counts that element's sites, in the structure's order.", "The formation energy is relative to hcp Mg, hcp Cd and Cl₂ molecules.", "Our list of phases has no other structure of this formula, so none was compared.", "The gap of a halide in r²SCAN+rVV10 is typically 25 to 35% too narrow, by our tests."], "values": {"formation_energy_eV_per_atom": -1.819, "energy_above_hull_meV_per_atom": 10, "cohesive_energy_eV_per_atom": 3.22, "band_gap_eV": 4.6, "gap_is_direct": false, "least_direct_gap_eV": 4.71, "density_g_per_cm3": 3.29, "volume_Å3_per_atom": 23.45, "magnetic_order": "none", "dimensions_of_bonding": 2, "is_polar": false, "nearest_neighbours_Å": {"Mg–Cl": 2.51, "Cd–Cl": 2.62}, "neighbours": {"Mg": "6 Cl (2 at 2.51 and 4 at 2.53 Å) [MgCl₆ octahedron, angles 85 to 95°]", "Cd": "6 Cl (4 at 2.62 and 2 at 2.64 Å) [CdCl₆ octahedron, angles 84 to 96°]", "Cl1": "1 Mg at 2.51 Å and 2 Cd at 2.62 Å", "Cl2": "2 Mg at 2.53 Å and 1 Cd at 2.64 Å"}, "shortest_distances_of_other_pairs_Å": {"Mg–Mg": 3.72, "Cd–Cd": 3.72, "Mg–Cd": 3.74}, "lowest_mixture_of_other_formulas": [{"formula": "CdCl2", "space_group": "R-3m", "share_of_atoms": 0.5, "formation_energy_eV_per_atom": -1.429, "structure_is_from": "the Materials Project"}, {"formula": "MgCl2", "space_group": "R-3m", "share_of_atoms": 0.5, "formation_energy_eV_per_atom": -2.229, "structure_is_from": "the Materials Project"}], "energy_above_that_mixture_meV_per_atom": 10}, "structure": {"cell": {"a": 13.327, "b": 3.719, "c": 6.489, "beta": 118.93}, "sites": [["Mg", "2a", 0, 0, 0], ["Cd", "2d", 0, 0.5, 0.5], ["Cl", "4i", 0.1215, 0, 0.8018], ["Cl", "4i", 0.3809, 0, 0.7275]], "relaxed_in": "r²SCAN+rVV10", "before_relaxation": {"source": "a calculated one from the Alexandria database", "space_group": "C2/m", "cell": {"a": 14.462, "b": 3.777, "c": 6.59, "beta": 116.53}, "sites": [["Mg", "2a", 0, 0, 0], ["Cd", "2d", 0, 0.5, 0.5], ["Cl", "4i", 0.1103, 0, 0.7905], ["Cl", "4i", 0.3925, 0, 0.7411]]}}, "notes_on_the_results": {"notes": ["Through its 6 Cl, Mg shares edges with 2 Mg and 4 Cd. Through its 6 Cl, Cd shares edges with 4 Mg and 2 Cd.", "The strongest bonds, judged by their lengths, form layers, and the shortest contact between those is Cl–Cl at 3.64 Å.", "No moments survive from a start with parallel spins.", "The band gap is indirect, from the zone-boundary point k = (0, 0, 0.5) to Γ. The least direct gap lies at Γ. Here k is in the reciprocal axes of the conventional cell."]}, "run_times": {"relaxation_and_ground_state": ["The learned potential PET-MAD, first guess at the structure, which DFT may not use (6 atoms): 11 s on 4 vCPUs (AMD EPYC).", "r²SCAN+rVV10 single point (6 atoms, 60 k-points, spin-polarised): 10 s on 4 vCPUs (Intel Xeon).", "r²SCAN+rVV10 relaxation, 2 runs (6 atoms): 11 s (72 k-points, 2 steps) and 14 s (60 k-points, 7 steps) on 4 vCPUs (Intel Xeon).", "r²SCAN+rVV10 relaxation (6 atoms, 288 k-points, 2 steps): 7 s on 16 vCPUs (Intel Xeon).", "r²SCAN+rVV10 single point with band energies, 2 runs (6 atoms, 72 k-points): 8 s (bands at 25 k-points) and 11 s (bands at 113 k-points) on 4 vCPUs (Intel Xeon).", "Together these used 6.2 vCPU-minutes."]}}